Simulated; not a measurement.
{"formula": "Nb2Rh9Ga", "space_group": "P4/mmm", "property": "plasma frequency and Fermi velocity", "method": {"name": "r²SCAN", "program": "The DFT code and BoltzTraP2 26.3.1", "known_error": "In our tests on 28 metals, its plasma frequencies missed the measured ones by 13% in the median and were mostly too high, most of all in the magnets Fe and FeSn, at 1.7 and 2.6 times the measured."}, "notes": ["BoltzTraP2 interpolated the bands from 767 irreducible k-points. The sums over the Fermi surface are at 300 K, without spin–orbit coupling. The plasma frequency is Drude's, unscreened. All electrons are taken to have one mean free path λ, which isn't calculated. Correlations that make electrons heavier are left out."], "values": {"plasma_frequency_eV": 4.86, "rms_fermi_velocity_1e5_m_per_s": 4.58, "resistivity_times_mean_free_path_1e-16_ohm_m2": 10.0, "lowest_plasma_frequency_eV": 4.09, "highest_plasma_frequency_eV": 5.2, "resistivity_times_mean_free_path_along_best_axis_1e-16_ohm_m2": 8.92, "resistivity_times_mean_free_path_along_worst_axis_1e-16_ohm_m2": 13.3}, "structure": {"cell": {"a": 3.861, "c": 11.475}, "sites": [["Nb", "2g", 0, 0, 0.3275], ["Rh", "1c", 0.5, 0.5, 0], ["Rh", "2e", 0, 0.5, 0.5], ["Rh", "2h", 0.5, 0.5, 0.3334], ["Rh", "4i", 0, 0.5, 0.1653], ["Ga", "1a", 0, 0, 0]], "relaxed_in": "r²SCAN", "starting_structure": "a calculated one from the Alexandria database"}, "ground_state": {"method": "r²SCAN", "program": "dft", "energy_above_hull_meV_per_atom": 8, "magnetic_order": "none"}, "notes_on_the_results": {"notes": ["The plasma frequency is 5.20 eV in the ab plane and 4.09 along c, with a root mean square of 4.86. On their own k-mesh, these sums have 0.62 states per eV and atom at the Fermi level.", "The resistivity times λ is 8.92 × 10⁻¹⁶ Ω m² in the ab plane and 13.3 along c, with a harmonic mean of 10.0."]}, "run_times": {"this_property": ["r²SCAN single point with band energies (12 atoms, 256 k-points, bands at 56 k-points): 26 s on 4 vCPUs (Intel Xeon).", "r²SCAN single point with band energies, 6 runs (12 atoms, 256 k-points): from 12 s (bands at 300 k-points) to 40 s (bands at 767 k-points) on 16 vCPUs (Intel Xeon), summing to 2.6 min.", "BoltzTraP2, band interpolation and Boltzmann transport, 4 runs (12 atoms, 15 bands): from 4 s (56 irreducible k-points) to 8 s (767 irreducible k-points) on 4 vCPUs (Intel Xeon), summing to 21 s.", "Together these used 45 vCPU-minutes."]}}